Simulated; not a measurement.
{"material": "amorphous SiO₂/largely crystalline HfO₂ with an oxide layer of 75% Al and 25% Ag", "family": "dipole layers between amorphous silica and largely crystalline hafnia", "design": {"dopant": "Al", "codopant": "Ag", "share": 25}, "added_cations_1e14_per_cm2": {"Ag": 1.81, "Al": 5.44}, "method": "Learned potentials made this structure. NEP89 quenched the two films, and PET-MAD relaxed them, and then, with every mass set to 25 u, melted the middle of the stack at 5000 K, held it at 3200 K for 4.5 ps, cooled it to 1400 K in 9 ps and then to 100 K, and relaxed it. r²SCAN at 500 eV (PAW, Γ point, dipole correction) then relaxed it for up to 12 steps, towards 0.12 eV/Å. Atoms tagged 0 stayed where the potentials put them, and those tagged 2 moved as one body. The undoped stacks' and crystalline oxides' values were calculated beforehand in the DFT code, with the same PAW files. A threshold shift is the vacuum step of a blank, which is the same stack with a layer of HfO₂, less this stack's.", "check_against_measurements": "This method missed its check: for six elements, differences between mean shifts were 0.32 V off, where 0.25 was allowed and predicting no change gives 0.44. That supports a large change's direction, and not its size. The other quantities are unchecked. No measured shift was compared for Ag. Measured with Al alone, in other stacks: +40 mV for each 10¹⁴/cm² (Suarez-Segovia et al., IEEE Electron Device Letters), and +0.12 V for 0.56 nm of its oxide (Zheng et al., IEEE Transactions on Electron Devices, 2022).", "limits": "There is no silicon channel, gate metal or fixed charge, and the layer was put at the interface by hand. The potentials have no explicit long-range electrostatics. PET-MAD's energies favour large dipoles more than r²SCAN's do, so it probably exaggerates differences between layers. The slab's free faces can set its gap. The melt's height is fixed by an assumed volume for each oxide, which the added thickness mostly repeats.", "note": "This is one small glass. Its step scatters from glass to glass by 0.6 to 1.2 V, depending on the layer, so only the mean of many is a prediction. A state's shares are as the DFT code divides it among the atoms, and another division would give other shares.", "zero_of_the_shifts": "The blank only adds HfO₂ to HfO₂, which should shift nothing, yet its vacuum step lies 0.26 ± 0.05 V from that of the stack with no layer, for an unknown cause. So the zero of these shifts is unsure by about that much, and those from the blank were mostly more negative than the measured ones.", "threshold_shift_of_all_cells_V": {"mean": -0.353, "standard_error": 0.078, "cells": 125, "mean_from_the_stack_with_no_layer": -0.095}, "r2SCAN": {"vacuum_step_hafnia_less_silica_eV": -2.064, "slab_gap_eV": 3.378, "highest_filled_state_shares": {"Si": 0.01, "O": 0.5, "Hf": 0.01, "Ag": 0.47, "Al": 0.01}, "lowest_empty_state_shares": {"Si": 0.0, "O": 0.39, "Hf": 0.6, "Ag": 0.0, "Al": 0.0}, "threshold_shift_V": 0.556, "largest_force_left_eV_per_angstrom": 0.315, "dopants": {"Ag": {"effective_coordination_number": 3.23, "oxygen_bond_angstrom": 2.338, "share_of_its_oxygens_on_Si": 0.88, "share_of_its_oxygens_on_Hf": 0.25}, "Al": {"effective_coordination_number": 4.0, "oxygen_bond_angstrom": 1.773, "share_of_its_oxygens_on_Si": 0.61, "share_of_its_oxygens_on_Hf": 0.43}}, "Si_O_Si_bridges": 38, "oxygens_on_one_Si": 21, "O_O_bonds": 0}, "structure_from_the_learned_potentials": {"cell_angstrom": [10.5, 10.5, 29.0], "elements": "Si O O O O O O Si O Si O O Si O Si Si O O O O O O O Si O Si Si Si O Si O O Si O Si O O O Si Si O O O O O O Si Si O O O O O O Si Si O O O O O Si Si O O O O Si O Si O Si O Hf Hf O Hf Hf Hf O O Hf Hf O O Hf Hf O Hf O O O O O O O Hf O Hf Hf O O O Hf O O O O O O Hf O O Hf O O O Hf O O O Hf O O O Hf O Hf O O O O O O O Hf Hf O Hf Hf O O O O Ag Ag O O Al Al Al Al Al Al O O O O O O O O", "tags": "000101010101000101100110101010011100000101101001111000110010110010111110122221212221221211212122211112212211221111111222222112211121212112212111111111111111111111", "positions_angstrom": [[4.192, 7.309, 6.501], [10.113, 2.678, 7.177], [5.676, 0.878, 5.379], [0.759, 3.684, 13.357], [7.445, 2.252, 6.884], [0.863, 7.168, 16.769], [2.158, 2.069, 6.655], [3.027, 10.296, 13.285], [2.629, 6.923, 6.273], [0.81, 8.128, 18.162], [1.363, 6.406, 8.601], [2.389, 1.251, 13.597], [7.486, 5.762, 8.835], [6.693, 7.176, 8.722], [5.198, 10.013, 6.198], [8.06, 0.34, 9.992], [8.448, 8.192, 6.634], [7.498, 5.065, 10.287], [9.709, 8.327, 12.426], [10.499, 6.681, 6.234], [5.989, 3.708, 5.511], [3.598, 2.949, 10.71], [1.233, 7.543, 10.862], [3.377, 1.341, 7.451], [10.074, 1.151, 13.637], [1.363, 6.176, 6.974], [8.873, 1.502, 12.6], [5.959, 2.256, 6.261], [4.262, 10.348, 12.111], [1.162, 3.162, 7.337], [6.44, 9.789, 7.219], [9.024, 2.933, 11.888], [1.397, 6.07, 10.208], [8.828, 0.378, 11.395], [8.837, 1.728, 7.482], [5.156, 6.067, 6.141], [8.263, 9.516, 9.037], [6.666, 4.734, 7.881], [5.213, 7.354, 9.339], [0.811, 8.012, 12.379], [4.788, 8.552, 5.595], [7.521, 1.444, 13.476], [5.2, 6.245, 10.479], [4.737, 2.256, 7.361], [6.42, 0.465, 10.352], [1.644, 3.34, 8.893], [6.424, 5.077, 6.287], [5.554, 9.78, 11.279], [6.736, 9.122, 12.114], [6.305, 0.407, 15.542], [1.821, 9.252, 12.804], [8.926, 6.031, 8.152], [8.643, 1.626, 9.089], [3.774, 10.405, 6.867], [6.695, 1.799, 14.833], [6.403, 5.598, 11.395], [4.245, 7.67, 8.098], [7.83, 5.786, 5.786], [2.868, 5.437, 10.652], [1.404, 4.589, 6.65], [1.085, 6.721, 13.313], [1.962, 5.952, 16.684], [8.938, 6.659, 6.641], [8.978, 0.225, 6.869], [2.201, 9.048, 18.08], [2.813, 1.052, 8.948], [0.338, 5.012, 10.803], [2.278, 2.272, 9.955], [1.12, 2.127, 11.03], [3.753, 4.375, 11.495], [5.03, 8.752, 10.147], [8.029, 9.513, 7.427], [0.818, 6.895, 19.289], [9.573, 1.433, 23.194], [4.326, 9.266, 22.093], [0.827, 7.828, 23.618], [6.074, 1.431, 23.195], [0.728, 2.79, 17.82], [9.573, 6.682, 23.193], [5.195, 8.214, 16.276], [2.575, 8.15, 21.801], [7.823, 9.269, 22.097], [2.575, 6.679, 23.19], [4.019, 4.138, 19.869], [0.821, 5.387, 23.56], [0.824, 4.016, 22.092], [9.658, 5.4, 19.513], [7.819, 5.389, 23.567], [2.567, 0.36, 19.423], [0.852, 4.313, 20.012], [7.826, 2.582, 23.62], [7.496, 2.736, 15.927], [6.075, 2.902, 21.805], [9.827, 8.928, 18.173], [7.826, 7.831, 23.621], [4.324, 7.828, 23.619], [7.823, 4.019, 22.095], [0.787, 2.328, 15.958], [7.813, 3.179, 17.813], [5.815, 0.126, 19.41], [7.826, 9.776, 19.668], [2.575, 2.899, 21.8], [4.322, 2.578, 23.619], [4.249, 8.18, 18.205], [7.82, 0.14, 23.569], [9.562, 0.18, 21.61], [6.376, 1.86, 18.505], [0.818, 1.467, 19.495], [0.827, 2.578, 23.618], [2.57, 0.175, 21.608], [2.585, 5.549, 19.495], [8.012, 7.14, 17.121], [6.174, 4.572, 18.168], [4.538, 2.895, 18.395], [3.248, 4.542, 13.047], [4.328, 6.686, 19.711], [4.325, 1.39, 19.891], [0.825, 9.266, 22.093], [9.573, 8.154, 21.805], [6.07, 0.179, 21.609], [0.821, 0.137, 23.562], [4.324, 4.017, 22.092], [2.571, 5.425, 21.608], [9.217, 1.693, 18.214], [5.887, 5.512, 15.036], [6.075, 6.68, 23.194], [6.068, 5.428, 21.607], [6.309, 5.97, 19.575], [0.866, 9.553, 20.055], [9.563, 4.277, 17.84], [4.325, 0.137, 23.565], [7.838, 8.184, 14.447], [6.076, 8.153, 21.806], [4.198, 9.379, 19.973], [9.562, 5.429, 21.608], [4.486, 4.214, 14.836], [9.761, 0.178, 19.492], [9.574, 2.904, 21.805], [2.575, 1.43, 23.192], [6.766, 7.15, 15.662], [4.324, 5.386, 23.564], [2.686, 1.98, 18.098], [7.938, 4.284, 19.963], [4.658, 10.233, 17.679], [6.277, 2.691, 10.453], [9.307, 9.825, 14.679], [2.383, 5.348, 15.26], [3.216, 6.524, 17.556], [4.914, 9.958, 15.875], [0.972, 2.06, 14.218], [8.054, 8.192, 18.545], [1.653, 5.172, 13.656], [7.981, 8.055, 12.7], [0.143, 3.492, 11.628], [7.187, 6.474, 12.429], [5.404, 2.609, 14.288], [8.218, 6.866, 19.724], [5.409, 4.37, 11.871], [1.694, 4.689, 17.705], [4.154, 3.578, 16.605], [6.218, 8.011, 18.743], [3.718, 9.806, 14.66]]}, "structure_after_r2SCAN": {"cell_angstrom": [10.5, 10.5, 29.0], "elements": "Si O O O O O O Si O Si O O Si O Si Si O O O O O O O Si O Si Si Si O Si O O Si O Si O O O Si Si O O O O O O Si Si O O O O O O Si Si O O O O O Si Si O O O O Si O Si O Si O Hf Hf O Hf Hf Hf O O Hf Hf O O Hf Hf O Hf O O O O O O O Hf O Hf Hf O O O Hf O O O O O O Hf O O Hf O O O Hf O O O Hf O O O Hf O Hf O O O O O O O Hf Hf O Hf Hf O O O O Ag Ag O O Al Al Al Al Al Al O O O O O O O O", "tags": "000101010101000101100110101010011100000101101001111000110010110010111110122221212221221211212122211112212211221111111222222112211121212112212111111111111111111111", "positions_angstrom": [[4.192, 7.309, 6.501], [10.113, 2.678, 7.177], [5.676, 0.878, 5.379], [0.824, 3.444, 13.367], [7.445, 2.252, 6.884], [1.013, 6.432, 16.845], [2.158, 2.069, 6.655], [3.171, 10.077, 13.282], [2.629, 6.923, 6.273], [1.02, 7.422, 18.279], [1.363, 6.406, 8.601], [2.644, 1.092, 13.573], [7.486, 5.762, 8.835], [6.693, 7.176, 8.722], [5.198, 10.013, 6.198], [8.121, 0.325, 9.978], [8.448, 8.192, 6.634], [7.556, 5.229, 10.356], [9.832, 8.125, 12.519], [10.499, 6.681, 6.234], [5.989, 3.708, 5.511], [3.627, 2.871, 10.644], [1.306, 7.389, 10.909], [3.377, 1.341, 7.451], [10.325, 0.817, 13.541], [1.363, 6.176, 6.974], [9.088, 1.163, 12.578], [5.959, 2.256, 6.261], [4.45, 10.15, 12.195], [1.162, 3.162, 7.337], [6.44, 9.789, 7.219], [9.078, 2.683, 12.011], [1.468, 5.962, 10.178], [9.045, 0.182, 11.282], [8.837, 1.728, 7.482], [5.156, 6.067, 6.141], [8.263, 9.516, 9.037], [6.666, 4.734, 7.881], [5.213, 7.354, 9.339], [0.936, 7.832, 12.432], [4.788, 8.552, 5.595], [7.76, 0.844, 13.461], [5.267, 6.454, 10.669], [4.737, 2.256, 7.361], [6.535, 0.457, 10.483], [1.644, 3.34, 8.893], [6.424, 5.077, 6.287], [5.679, 9.675, 11.229], [6.869, 8.844, 11.898], [6.227, 0.063, 15.452], [1.92, 9.108, 12.783], [8.926, 6.031, 8.152], [8.643, 1.626, 9.089], [3.774, 10.405, 6.867], [6.822, 1.339, 14.7], [6.434, 5.652, 11.468], [4.245, 7.67, 8.098], [7.83, 5.786, 5.786], [3.0, 5.383, 10.468], [1.404, 4.589, 6.65], [1.267, 6.551, 13.381], [2.1, 5.254, 16.639], [8.938, 6.659, 6.641], [8.978, 0.225, 6.869], [2.46, 8.259, 17.956], [2.813, 1.052, 8.948], [0.485, 4.872, 10.888], [2.283, 2.244, 9.93], [1.134, 2.016, 11.001], [3.82, 4.307, 11.35], [5.056, 8.841, 10.008], [8.029, 9.513, 7.427], [1.059, 6.045, 19.28], [9.782, 0.53, 23.001], [4.534, 8.363, 21.9], [1.036, 6.924, 23.424], [6.283, 0.528, 23.001], [0.932, 2.026, 17.776], [9.782, 5.779, 23.0], [5.369, 7.657, 16.047], [2.784, 7.247, 21.607], [8.032, 8.366, 21.903], [2.784, 5.776, 22.997], [4.245, 3.298, 19.674], [1.03, 4.484, 23.366], [1.033, 3.113, 21.898], [9.914, 4.588, 19.351], [8.028, 4.486, 23.373], [2.851, -0.452, 19.212], [1.06, 3.378, 19.819], [8.034, 1.678, 23.427], [7.682, 2.193, 15.793], [6.284, 1.999, 21.612], [9.978, 8.133, 18.015], [8.035, 6.928, 23.427], [4.533, 6.925, 23.426], [8.032, 3.116, 21.901], [0.952, 1.764, 15.888], [8.023, 2.436, 17.702], [6.036, -0.632, 19.27], [7.994, 8.936, 19.489], [2.784, 1.996, 21.606], [4.531, 1.675, 23.425], [4.486, 7.402, 18.0], [8.028, -0.763, 23.376], [9.771, -0.723, 21.416], [6.6, 1.07, 18.328], [1.043, 0.512, 19.321], [1.036, 1.675, 23.425], [2.779, -0.728, 21.415], [2.846, 4.733, 19.34], [8.097, 6.511, 16.682], [6.356, 3.765, 18.006], [4.753, 2.092, 18.152], [3.289, 4.349, 12.888], [4.552, 5.881, 19.565], [4.545, 0.61, 19.752], [1.034, 8.363, 21.899], [9.782, 7.251, 21.612], [6.279, -0.724, 21.415], [1.03, -0.766, 23.368], [4.533, 3.114, 21.898], [2.78, 4.522, 21.414], [9.415, 0.911, 18.095], [5.767, 5.019, 14.877], [6.284, 5.776, 23.0], [6.277, 4.525, 21.414], [6.5, 5.151, 19.387], [1.016, 8.544, 19.794], [9.782, 3.499, 17.696], [4.534, -0.766, 23.371], [7.856, 8.183, 14.437], [6.284, 7.25, 21.612], [4.455, 8.553, 19.803], [9.771, 4.526, 21.414], [4.496, 3.647, 14.644], [9.914, -0.66, 19.285], [9.783, 2.001, 21.612], [2.784, 0.527, 22.998], [6.888, 6.643, 15.214], [4.533, 4.483, 23.37], [2.898, 1.198, 17.947], [8.158, 3.43, 19.784], [4.798, 9.526, 17.59], [6.626, 2.459, 11.527], [9.546, 9.583, 14.823], [2.474, 4.753, 15.173], [3.435, 5.754, 17.43], [5.007, 9.412, 15.771], [1.148, 1.786, 14.146], [8.234, 7.357, 18.219], [1.743, 4.938, 13.581], [8.099, 7.962, 12.722], [0.169, 3.334, 11.662], [7.204, 6.301, 12.733], [5.706, 2.263, 13.955], [8.451, 6.011, 19.368], [5.456, 4.357, 11.74], [1.91, 3.932, 17.594], [4.36, 2.819, 16.376], [6.427, 7.137, 18.513], [3.72, 9.44, 14.658]]}, "run_times": ["melt and quench of 2 cells with the learned potential PET-MAD, 64 runs (162 atoms): 2,179 to 6,500 s each on 4 vCPUs (AMD EPYC, Intel Xeon).", "r²SCAN relaxation, 127 runs (162 atoms): 92 to 948 s each on 16 vCPUs (AMD EPYC, Intel Xeon).", "HSE06 single point, 4 runs (162 atoms): 328 to 1,134 s each on 16 vCPUs (AMD EPYC, Intel Xeon)."]}